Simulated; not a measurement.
{"formula": "NdFe3(BO3)4", "space_group": "R32", "property": "lattice thermal conductivity", "of": {"temperature_K": 600}, "method": {"name": "the phonons' Boltzmann equation with three-phonon, four-phonon and isotope scattering but none by spins, and wave-like tunnelling between branches, on forces from r²SCAN+U", "program": "Our DFT code, phono3py 4.13 and FourPhonon 1.3, with our own scripts for the force constants", "known_error": "In our test of r²SCAN near 300 K on 7 crystals with such strongly damped phonons, it was typically a factor of 1.4 from the measured value, and mostly too low. None of those was a metal or a magnet, or held hydrogen."}, "notes": ["The conductivity is a mean over directions, for the perfect lattice as it is at 0 K, whether or not that survives to this temperature.", "The force constants were fitted to the forces in 36 randomly displaced supercells, with Born charges found by perturbation theory in our DFT code with PBEsol+U, on the crystal as relaxed in that, with a U of 3.5 eV on Fe.", "The forces are those of the antiferromagnetic state that was calculated, at 0 K. Heat that the spins carry is left out, and so is their scattering of phonons. That scattering would lower the lattice's part, above all where the spins are disordered. In our test at 300 K, MnF₂, MnO and MnTe, and NiO and Fe₂O₃ with a U, came out at 0.7 to 1.4 times their measured conductivities, but Cr₂O₃ at 3.4 times.", "The strongest bonds set the cubic forces' share, which says little of a loosely held atom.", "The carriers' medians are weighted by the heat that each mode carries, and that of the free path needn't be the product of the other two. These medians follow whichever modes still carry the heat, so more scattering can raise them.", "Branches are counted from the lowest at each wavevector.", "The phonons' mesh has 375 wavevectors, and a listed mode's share of the heat is that of all its equivalent wavevectors together. The modes nearest Γ also stand for the longer waves that the mesh misses, so their shares, and those of the lowest frequencies, depend on the mesh. The four-phonon rates are sampled at random, so the lifetime and share of a mode that is scattered mostly that way can be far off.", "Tunnelling between branches is in the conductivity, and is left out of the shares of the heat and of the medians.", "The 4f levels of Nd, which scatter phonons and hold heat in a real crystal, are left out.", "An element's sites are numbered in the order in which the structure lists them.", "The heat capacity and the diffusivity too are the vibrations' alone.", "Wavevectors q are in the reciprocal axes of the conventional cell.", "Our tests of these vibrations against measurement had no crystal with a partly filled 4f shell in the core.", "The remaining notes are on the crystal's structure and ground state.", "Nd is calculated as trivalent, with its 4f electrons held in the core, so their moment and levels are left out. Its PAW file is pslibrary's, regenerated with an added f projector that was set by agreement with VASP.", "In our tests on oxides, the gap in r²SCAN with a U missed measured ones by 0.5 eV on average, and was about as often too wide as too narrow.", "r²SCAN+U can choose the wrong magnetic order, or give one to a crystal that really has none."], "caution": "Some of these results are doubtful; see the notes after them.", "values": {"conductivity_W_per_m_K": 2.1, "conductivity_by_axis_W_per_m_K": {"a": 2.2, "b": 2.2, "c": 1.9}, "isotopically_pure_conductivity_W_per_m_K": 2.1, "conductivity_in_100_nm_grains_W_per_m_K": 2.0, "conductivity_by_axis_within_one_100_nm_grain_W_per_m_K": {"a": 2.1, "b": 2.1, "c": 1.8}, "frequency_below_which_heat_is_carried_in_100_nm_grains_cm-1": {"50%": 108, "90%": 301}, "percent_of_heat_by_the_lowest_three_branches_in_100_nm_grains": 38, "lattice_thermal_diffusivity_mm2_per_s": 0.6, "isochoric_heat_capacity_MJ_per_m3_K": 3.45, "heat_carriers": {"median_free_path_nm": 2.6, "median_speed_km_per_s": 2.6, "median_lifetime_ps": 0.97, "percent_of_heat_capacity_that_carries_half_the_heat": 2.8}, "frequency_below_which_heat_is_carried_cm-1": {"50%": 102, "90%": 289}, "percent_of_heat_by_frequency_cm-1": {"0 to 50": 16, "50 to 100": 34, "100 to 150": 19, "150 to 200": 10, "200 to 250": 9, "250 to 300": 4, "300 to 350": 1, "350 to 400": 2, "400 to 450": 2, "over 450": 5}, "percent_of_heat_by_branch": {"1": 11, "2": 22, "3": 7, "4": 15, "5": 7, "6": 7, "7 to 60": 32}, "modes_that_carry_the_most_heat": [{"branch": 2, "at": "q = (1/5, 0, 0)", "equivalent_wavevectors": 6, "frequency_cm-1": 33, "speed_km_per_s": 4.0, "lifetime_ps": 7.1, "percent_of_heat": 5.1}, {"branch": 4, "at": "q = (1/5, 0, 0)", "equivalent_wavevectors": 6, "frequency_cm-1": 61, "speed_km_per_s": 5.6, "lifetime_ps": 3.1, "percent_of_heat": 4.5}, {"branch": 4, "at": "q = (0, 1/5, 1/5)", "equivalent_wavevectors": 6, "frequency_cm-1": 74, "speed_km_per_s": 4.9, "lifetime_ps": 2.9, "percent_of_heat": 2.9}, {"branch": 2, "at": "q = (1/5, 0, 1/5)", "equivalent_wavevectors": 6, "frequency_cm-1": 43, "speed_km_per_s": 3.0, "lifetime_ps": 5.5, "percent_of_heat": 2.1}, {"branch": 2, "at": "q = (0, 0, 1/5)", "equivalent_wavevectors": 2, "frequency_cm-1": 30, "speed_km_per_s": 3.4, "lifetime_ps": 8.5, "percent_of_heat": 1.9}, {"branch": 2, "at": "q = (0, 1/5, 1/5)", "equivalent_wavevectors": 6, "frequency_cm-1": 49, "speed_km_per_s": 3.6, "lifetime_ps": 3.2, "percent_of_heat": 1.8}, {"branch": 1, "at": "q = (1/5, 0, 0)", "equivalent_wavevectors": 6, "frequency_cm-1": 24, "speed_km_per_s": 3.0, "lifetime_ps": 4.0, "percent_of_heat": 1.7}, {"branch": 6, "at": "q = (1/5, 1/5, 0)", "equivalent_wavevectors": 6, "frequency_cm-1": 138, "speed_km_per_s": 6.6, "lifetime_ps": 0.79, "percent_of_heat": 1.2}], "heat_capacity_weighted_anharmonic_linewidth_percent_of_frequency": 5.2, "cubic_forces_at_classical_thermal_displacements_percent_of_harmonic": 19, "four_phonon_percent_of_heat_carrying_phonons_scattering": 29, "tunnelling_percent_of_conductivity": 42}, "structure": {"cell": {"a": 9.614, "c": 7.643}, "sites": [["Nd", "3a", 0, 0, 0], ["Fe", "9d", 0.5497, 0, 0], ["B", "3b", 0, 0, 0.5], ["B", "9e", 0.4472, 0, 0.5], ["O", "9e", 0.5906, 0, 0.5], ["O", "9e", 0.8564, 0, 0.5], ["O", "18f", 0.0249, 0.214, 0.1854]], "relaxed_in": "r²SCAN+U (U = 2.5 eV on Fe)", "starting_structure": "a measured one from the Crystallography Open Database"}, "ground_state": {"method": "r²SCAN+U", "program": "our DFT code", "energy_above_hull_meV_per_atom": 15, "magnetic_order_without_4f_moments": "antiferromagnetic"}, "notes_on_the_results": {"notes": ["The conductivity would be 35% higher without four-phonon scattering, and unchanged in the relaxation-time approximation.", "Our own correction for the longest sound waves, which phono3py's mesh samples poorly, gives 5% of the conductivity.", "The grains' walls are taken to scatter every phonon. The conductivity in grains includes 0.88 W/(m K) of tunnelling, which was calculated again with the walls' scattering added to the modes' widths. The values by axis within one grain include tunnelling.", "Tunnelling isn't calculated again for the mean values without four-phonon scattering and with one isotope of each element, but is held at 0.87 W/(m K).", "By the fitted force constants, the lowest optical mode at Γ is 33 cm⁻¹, with 44% of its kinetic energy on Nd, 42% on O (23% on O1 and 15% on O3) and 13% on Fe; and the lowest mode of the waves that double the cell, at q = (1/2, 0, 1/2), is 43 cm⁻¹, with 63% of its kinetic energy on Nd, 23% on O (15% on O3) and 11% on Fe. Under 40 cm⁻¹ the fit can be off by tens of cm⁻¹, and can hide a weak instability. A mode can be low because its atoms are heavy, so these shares needn't show which atom is held most loosely.", "At 600 K its phonons are strongly damped. Heat then also shifts their frequencies, which is left out, and can change the value by a third or more.", "A separate calculation of its harmonic spectrum, by frozen waves, found no imaginary mode at its own wavevectors."]}, "run_times": {"this_property": ["Drawing of randomly displaced supercells: 4 s on 4 vCPUs (Intel Xeon).", "Our DFT code, r²SCAN+U single point, 40 runs (spin-polarised): from 19 s (120 atoms, 4 k-points) to 98 s (200 atoms, 2×2×2 k-mesh) on 16 vCPUs (AMD EPYC), summing to 31 min.", "Our DFT code, PBEsol+U single point (40 atoms, 3×3×3 k-mesh, spin-polarised): 30 s on 4 vCPUs (AMD EPYC).", "Our DFT code, PBEsol+U single point (40 atoms, 108 k-points, spin-polarised): 28 s on 16 vCPUs (AMD EPYC).", "Our DFT code, PBEsol+U relaxation (40 atoms, 3×3×3 k-mesh, spin-polarised, 5 steps): 48 s on 16 vCPUs (AMD EPYC).", "Our DFT code, PBEsol+U single point with band energies, 3 runs (40 atoms, 108 k-points, spin-polarised): from 35 s (bands at 7 k-points) to 77 s (bands at 43 k-points) on 16 vCPUs (AMD EPYC), summing to 2.7 min.", "Our DFT code, PBEsol+U DFPT permittivity and Born charges with their ground state (40 atoms, 50 k-points, 72-point k-mesh for the field's response in a reduced basis, spin-polarised): 7.9 min on 16 vCPUs (AMD EPYC).", "phono3py and FourPhonon, phonon Boltzmann transport with three-phonon scattering and randomly sampled four-phonon processes, after a fit of force constants to given forces (20 atoms, 375 three-phonon q-points): 4.5 min on 16 vCPUs (AMD EPYC).", "Together these used 13 vCPU-hours."]}}